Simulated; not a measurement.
{"formula": "Y2GaSi", "space_group": "P2_1/m", "property": "orbital make-up of the electronic states", "method": {"name": "r²SCAN, with Löwdin's projections of the states", "program": "our DFT code", "known_error": "In our tests on 61 crystals, our DFT code and VASP agreed within 0.05 eV on a centre and 1 point on a share nine times in ten, but another choice of orbitals often changes a share by 10 to 60% of itself, and typically moves a centre by 0.1 eV, or by 0.3 for an early metal's d and 0.7 for a metal's p."}, "notes": ["Our DFT code projects the states on free atoms' orbitals, made orthogonal by Löwdin's method, and our own script averages over energy, so counts and shares are approximate.", "A shell's centre is the mean energy of the middle 80% of its filled states, over all its element's atoms, and its marks are the means around their 10% and 90% points. Its count includes its share of the bonds, so a formally empty shell has one too.", "Energies are from the Fermi level, and states are counted down to −17 eV. A shell may have gaps between its marks, so its centre is a mean and needn't be a level. Weight in a distant band can pull a mark far out, and the centre too.", "Densities of states are of both spins, and are converged to about 5%, except beside narrow peaks and in dips. Those at the Fermi level are averaged over about 0.1 eV, so beside a steep edge they take in its tail.", "The rest of the states lies in shells that aren't named, such as most elements' outer s, or in no orbital, as between the atoms. Most metals' empty p shells aren't projected on, so their neighbours' counts and shares take in part of that weight.", "The d shell of Y is wide enough to take in part of the neighbours' states, so its weight in the filled states and at the Fermi level can be too high."], "caution": "The crystal's structure or ground state is in some doubt; see the notes after the results.", "values": {"filled_shells": {"Y 4d": {"electrons_per_atom": 2.0, "centre_eV": -1.82, "lower_mark_eV": -6.2, "upper_mark_eV": -0.3}, "Ga 4s": {"electrons_per_atom": 1.1, "centre_eV": -6.48, "lower_mark_eV": -9.2, "upper_mark_eV": -3.0}, "Ga 4p": {"electrons_per_atom": 2.4, "centre_eV": -2.26, "lower_mark_eV": -6.6, "upper_mark_eV": -0.7}, "Si 3p": {"electrons_per_atom": 3.0, "centre_eV": -2.53, "lower_mark_eV": -5.5, "upper_mark_eV": -1.1}}, "states_at_the_fermi_level_per_eV_per_atom": 0.37, "mean_states_per_eV_per_atom_in_ranges_from_the_fermi_level": {"−1.5 to 0 eV": 0.63, "−0.3 to 0 eV": 0.54, "0 to 0.3 eV": 0.41, "0 to 1.5 eV": 0.48}, "shares_at_the_fermi_level_percent": {"Y 4d": 74, "Ga 4p": 12, "Si 3p": 8, "Ga 4s": 1, "the rest": 6}, "states_at_the_fermi_level_per_eV_per_atom_of_its_element": {"Y 4d": 0.55, "Ga 4s": 0.008, "Ga 4p": 0.17, "Si 3p": 0.12}}, "structure": {"cell": {"a": 5.782, "b": 3.947, "c": 8.392, "beta": 107.84}, "sites": [["Y", "2e", 0.2077, 0.25, 0.4277], ["Y", "2e", 0.7143, 0.25, 0.9308], ["Ga", "2e", 0.6382, 0.25, 0.2869], ["Si", "2e", 0.14, 0.25, 0.7875]], "relaxed_in": "r²SCAN", "starting_structure": "a calculated one from the Open Quantum Materials Database"}, "ground_state": {"method": "r²SCAN", "program": "our DFT code", "energy_above_hull_meV_per_atom": 0, "magnetic_order": "antiferromagnetic", "kind_of_order_is_decided_in_this_method": false}, "notes_on_the_results": {"notes": ["Within 1.5 eV of the Fermi level the density of states, per eV and atom and averaged over about 0.1 eV, is highest (1.02) at −1.05 eV. It stays above half of that from −2.68 to −0.88 eV, which reaches beyond those 1.5 eV. Within 1.5 eV of the Fermi level it is lowest (0.34) at +0.05 eV.", "The remaining notes are on the crystal's structure and ground state.", "The magnetic order is undecided, since the lowest states are too close to rank with confidence. Only some starts reach its moments, and DFT often gives such a metal moments that the real one lacks, so this one's may not be real."]}, "run_times": {"this_property": ["Our DFT code, r²SCAN single point with density of states (16 atoms, 180 k-points, 918-point k-mesh for the density of states, spin-polarised): 85 s on 16 vCPUs (AMD EPYC)."]}}